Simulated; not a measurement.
{"subject": "Diffusion of Ta along the coincidence interface of Mo(110) with Ta-terminated WC-type TaN(0001)", "series": ["Solutes and the host's own atoms diffusing along the coincidence interface of Mo(110) with Ta-terminated WC-type TaN(0001), in which the moving element changes", "Diffusion of Ta along interfaces of Mo (bcc), in which the liner or cap changes"], "method": "Plane-wave PAW r²SCAN, at a cutoff of 510 eV, with no spin–orbit coupling, zero-point energy, tunnelling or entropy. The periodic cell has 188 sites and one defect, 7.7 Å from its images. Its size is fixed, as are the atoms at its second interface, 13.5 Å away through the Mo and 11.1 Å on the other side. The perfect crystal's cell has 128 sites, and meshes that are about as dense. A learned potential proposed the defect's forms and the hops between them, some of several atoms at once, from 4.5 Å into the Mo, where heights are negative, to 1.0 Å beyond the interface. The guest wasn't tried on the sites of the TaN or inside that, where it may lie lower. An optimiser of ours then relaxed on r²SCAN's forces the forms that might be lowest, and the forms and saddles of the lowest routes, aiming at 0.03 eV/Å, on 3 k-points and with a Gaussian smearing of 0.25 eV. Those runs had no spin. It passed by those of the host's hops that the potential, corrected by the case's DFT results, put about 0.3 eV or more under their route's top. Hops in which atoms pass from site to site in a ring round the cell were left out. Each relaxed hop was traced from end to end, in steps that move no atom by more than about 1 Å, so a short one may have no points but its ends and its top. No frequencies were calculated. Each energy is a single point on 23 k-points, with a search for lower electronic states, extrapolated from a smearing of 0.15 eV. There the program solves a few k-points and interpolates to the rest, and the search's trials take a coarser mesh. The other methods are such single points on r²SCAN's deciding structures, on 23 k-points, scaled to their own volume of Mo: PBEsol (480 eV, lengths × 0.9932) and RPBE (480 eV, lengths × 1.008). Lengths, charges and moments are r²SCAN's. A route is a chain of hops that carries Ta on without end, at least partly along the named direction, and its migration barrier is its highest point over that defect's lowest form. A guest and its vacancy or extra atom travel together, within about half the cell's width, so routes on which they part are left out. Each activation energy counts from the lowest state in its own cell, so where the interface binds the mover it can have a higher one than the crystal and still carry more. An activation energy adds the cost of forming that defect from the lowest state of Ta in the same cell, with the host's atoms taken from or given to the perfect crystal.", "known_errors": "In random cases without a gap, a second search, twice as hard and on another potential, changed the easiest direction's value by 0.03 eV on average (2% of the mean value), and by over 0.1 eV in 4 of 32, and the other direction's by 0.02 eV on average (1% of the mean value), and by over 0.1 eV in 3 of 32. In tests, mostly of metals' grain boundaries, a new search in a cell of about twice the area changed the easiest direction's value by 0.15 eV on average (8% of the mean value), and by over 0.1 eV in 7 of 12, and the other direction's by 0.13 eV on average (6% of the mean value), and by over 0.1 eV in 3 of 11. One ordered boundary or interface at 0 K isn't a real one, which is more disordered and has many routes.", "lab_check": "This sort missed its lab check, of activation energies along wires' interfaces. Differences between liners or caps were off by 0.39 eV, or 128% of their measured size. Real liners and caps are often amorphous, and ours are crystals.", "clean_interface": {"method": "r²SCAN", "surface_cells_of_wire_and_partner": [15, 14], "angle_between_their_shortest_lattice_vectors_deg": 0.4, "wire_strain_percent": 0, "partner_principal_strains_percent": [1.4, -0.7], "wire_thickness_A": 13.5, "partner_thickness_A": 11.0, "wire_atoms_in_a_full_layer": 15, "wire_atoms_added_at_the_interface": 0, "wires_outer_layers": [{"atoms": 15, "spacing_from_the_partners_first_layer_A": 2.37}], "pairs_across_the_interface": {"Mo-N": {"shortest_A": 3.87}, "Mo-Ta": {"shortest_A": 2.72, "within_3.89_A": {"pairs_per_nm2": 53.2, "mean_A": 3.09}}}, "work_of_separation_J_m2": 5.8, "work_of_parting_one_layer_within_the_wire_J_m2": 6.04, "found_by": "learned potentials' searches over translations and the number of the wire's atoms, with the lowest forms relaxed in r²SCAN. The orientation and termination were chosen, and the interface was kept sharp."}, "in_the_perfect_crystal": [{"defect": "Ta on a site", "searched": {"PET-MAD": {"starts": 5, "forms": 1}, "r²SCAN": {"forms": 1}}, "forms": [{"form": "A", "Ta": {"neighbours_A": {"Mo": [2.75, 2.75, 2.75, 2.75, 2.75, 2.75, 2.75, 2.75, 3.15, 3.15, 3.15, 3.15, 3.15, 3.16]}, "next_atom_beyond_those_A": 4.46, "Voronoi_volume_A3": 15.9, "from_the_nearest_Mo_site_A": 0.0, "Bader_charge_e": 0.61}, "over_the_lowest_form_eV": {"r²SCAN": 0.0}}], "lowest_form_over_the_lowest_state_of_Ta_here_eV": {"r²SCAN": 0.0, "PBEsol": 0.0, "RPBE": 0.0}}, {"defect": "Ta in place of Mo, with one Mo vacancy", "searched": {"PET-MAD": {"starts": 25, "forms": 6, "paths": 16}, "r²SCAN": {"forms": 5, "paths": 3, "further_tops_looked_at": 1}}, "forms": [{"form": "A", "Ta": {"neighbours_A": {"Mo": [2.75, 2.75, 2.75, 2.75, 2.75, 2.75, 2.76, 2.77, 3.15, 3.15, 3.15, 3.15, 3.16, 3.16]}, "next_atom_beyond_those_A": 4.46, "Voronoi_volume_A3": 16.0, "from_the_nearest_Mo_site_A": 0.0, "Bader_charge_e": 0.61}, "emptiest_Mo_site_before_it_was_emptied": {"neighbours_A": {"Mo": [2.73, 2.73, 2.73, 2.73, 2.73, 2.73, 2.73, 2.73, 3.15, 3.15, 3.15, 3.15, 3.15, 3.15]}, "next_atom_beyond_those_A": 4.46, "Voronoi_volume_A3": 15.6}, "nearest_atom_to_that_site_now_A": 2.7, "Ta_to_that_A": 5.22, "over_the_lowest_form_eV": {"r²SCAN": 0.0}}, {"form": "B", "Ta": {"neighbours_A": {"Mo": [2.75, 2.75, 2.75, 2.75, 2.75, 2.75, 2.76, 2.76, 3.15, 3.15, 3.15, 3.15, 3.16, 3.16]}, "next_atom_beyond_those_A": 4.45, "Voronoi_volume_A3": 15.9, "from_the_nearest_Mo_site_A": 0.01, "Bader_charge_e": 0.62}, "emptiest_Mo_site_before_it_was_emptied": {"neighbours_A": {"Mo": [2.73, 2.73, 2.73, 2.73, 2.73, 2.73, 2.73, 2.73, 3.15, 3.15, 3.15, 3.15, 3.15, 3.15]}, "next_atom_beyond_those_A": 4.46, "Voronoi_volume_A3": 15.6}, "nearest_atom_to_that_site_now_A": 2.7, "Ta_to_that_A": 4.44, "over_the_lowest_form_eV": {"r²SCAN": 0.01}}, {"form": "C", "Ta": {"neighbours_A": {"Mo": [2.75, 2.75, 2.75, 2.75, 2.75, 2.75, 2.76, 2.76, 3.15, 3.15, 3.15, 3.16, 3.16, 3.16]}, "next_atom_beyond_those_A": 4.45, "Voronoi_volume_A3": 16.0, "from_the_nearest_Mo_site_A": 0.01, "Bader_charge_e": 0.62}, "emptiest_Mo_site_before_it_was_emptied": {"neighbours_A": {"Mo": [2.73, 2.73, 2.73, 2.73, 2.73, 2.73, 2.73, 2.73, 3.15, 3.15, 3.15, 3.15, 3.15, 3.15]}, "next_atom_beyond_those_A": 4.46, "Voronoi_volume_A3": 15.6}, "nearest_atom_to_that_site_now_A": 2.68, "Ta_to_that_A": 5.45, "over_the_lowest_form_eV": {"r²SCAN": 0.05}}, {"form": "D", "Ta": {"neighbours_A": {"Mo": [2.73, 2.73, 2.73, 2.76, 2.77, 2.77, 2.82, 3.1, 3.1, 3.1, 3.19, 3.19, 3.19]}, "next_atom_beyond_those_A": 4.37, "Voronoi_volume_A3": 17.7, "from_the_nearest_Mo_site_A": 0.08, "Bader_charge_e": 0.65}, "emptiest_Mo_site_before_it_was_emptied": {"neighbours_A": {"Mo": [2.73, 2.73, 2.73, 2.73, 2.73, 2.73, 2.73, 2.73, 3.15, 3.15, 3.15, 3.15, 3.15, 3.15]}, "next_atom_beyond_those_A": 4.46, "Voronoi_volume_A3": 15.6}, "nearest_atom_to_that_site_now_A": 2.65, "Ta_to_that_A": 2.65, "over_the_lowest_form_eV": {"r²SCAN": 0.06}}], "lowest_form_over_the_lowest_state_of_Ta_here_eV": {"r²SCAN": 3.06, "PBEsol": 2.98, "RPBE": 2.76}, "main_hops": [{"hop": 1, "between_forms": ["D", "D"], "atoms_that_move_A": [["Ta", 2.56]], "Ta_at_the_top": {"neighbours_A": {"Mo": [2.7, 2.7, 2.7, 2.7, 2.7, 2.7]}, "next_atom_beyond_those_A": 3.39, "Voronoi_volume_A3": 19.8, "Bader_charge_e": 0.66}, "top_over_its_two_ends_eV": {"r²SCAN": [1.34, 1.34]}, "top_over_the_lowest_form_eV": {"r²SCAN": 1.4}}, {"hop": 2, "between_forms": ["B", "D"], "atoms_that_move_A": [["Mo", 2.68]], "Mo_at_the_top": {"neighbours_A": {"Mo": [2.65, 2.66, 2.66, 2.7, 2.71, 2.71]}, "next_atom_beyond_those_A": 3.19, "Voronoi_volume_A3": 19.3, "Bader_charge_e": 0.11}, "top_over_its_two_ends_eV": {"r²SCAN": [1.41, 1.37]}, "top_over_the_lowest_form_eV": {"r²SCAN": 1.42}}], "lowest_route_in_any_direction": {"hops_in_a_repeat": 7, "repeat_A": 2.74, "highest_hop": 2, "migration_barrier_eV": {"r²SCAN": 1.42, "PBEsol": 1.32, "RPBE": 1.26}}}, {"defect": "Ta as an interstitial, or on a site beside an interstitial Mo atom", "not_calculated": "The learned potential put this defect's forms, and any routes that it found, over 1 eV above another's."}], "at_the_interface": [{"defect": "Ta on a site", "searched": {"PET-MAD": {"starts": 46, "forms": 30}, "r²SCAN": {"forms": 18}}, "forms": [{"form": "A", "Ta": {"height_A": -3.38, "neighbours_A": {"Mo": [2.71, 2.74, 2.75, 2.76, 2.76, 2.76, 2.76, 2.77, 3.13, 3.14, 3.17, 3.17, 3.18, 3.18]}, "next_atom_beyond_those_A": 4.41, "Voronoi_volume_A3": 16.0, "from_the_nearest_Mo_site_A": 0.01, "Bader_charge_e": 0.62}, "over_the_lowest_form_eV": {"r²SCAN": 0.0}}, {"form": "B", "Ta": {"height_A": -3.43, "neighbours_A": {"Mo": [2.68, 2.73, 2.75, 2.75, 2.75, 2.76, 2.77, 2.8, 3.12, 3.14, 3.14, 3.15, 3.16, 3.16]}, "next_atom_beyond_those_A": 4.38, "Voronoi_volume_A3": 15.9, "from_the_nearest_Mo_site_A": 0.02, "Bader_charge_e": 0.62}, "over_the_lowest_form_eV": {"r²SCAN": 0.03}}, {"form": "C", "Ta": {"height_A": -3.43, "neighbours_A": {"Mo": [2.73, 2.74, 2.74, 2.75, 2.75, 2.76, 2.77, 2.78, 3.13, 3.14, 3.14, 3.16, 3.16, 3.18]}, "next_atom_beyond_those_A": 4.4, "Voronoi_volume_A3": 15.9, "from_the_nearest_Mo_site_A": 0.02, "Bader_charge_e": 0.6}, "over_the_lowest_form_eV": {"r²SCAN": 0.06}}], "lowest_form_over_the_lowest_state_of_Ta_here_eV": {"r²SCAN": 0.0, "PBEsol": 0.0, "RPBE": 0.0}}, {"defect": "Ta in place of Mo, with one Mo vacancy", "searched": {"PET-MAD": {"starts": 332, "forms": 333, "paths": 892}, "r²SCAN": {"forms": 70, "paths": 43, "further_tops_looked_at": 38}}, "forms": [{"form": "A", "Ta": {"height_A": -1.21, "neighbours_A": {"Mo": [2.7, 2.74, 2.78, 2.82, 2.86, 3.03, 3.14, 3.22, 3.35], "Ta": [2.8, 2.9, 3.32]}, "next_atom_beyond_those_A": 3.56, "Voronoi_volume_A3": 18.9, "from_the_nearest_Mo_site_A": 0.11, "Bader_charge_e": 0.52}, "emptiest_Mo_site_before_it_was_emptied": {"height_A": -1.23, "neighbours_A": {"Mo": [2.67, 2.69, 2.69, 2.72, 2.74, 2.76, 3.13, 3.14, 3.19, 3.22], "Ta": [2.76, 3.04, 3.13]}, "next_atom_beyond_those_A": 3.89, "Voronoi_volume_A3": 16.3}, "nearest_atom_to_that_site_now_A": 2.56, "Ta_to_that_A": 2.58, "over_the_lowest_form_eV": {"r²SCAN": 0.0}}, {"form": "B", "Ta": {"height_A": -3.38, "neighbours_A": {"Mo": [2.71, 2.74, 2.74, 2.75, 2.75, 2.76, 2.81, 3.05, 3.1, 3.15, 3.16, 3.18, 3.2]}, "next_atom_beyond_those_A": 4.37, "Voronoi_volume_A3": 17.4, "from_the_nearest_Mo_site_A": 0.08, "Bader_charge_e": 0.61}, "emptiest_Mo_site_before_it_was_emptied": {"height_A": -1.23, "neighbours_A": {"Mo": [2.67, 2.69, 2.69, 2.72, 2.74, 2.76, 3.13, 3.14, 3.19, 3.22], "Ta": [2.76, 3.04, 3.13]}, "next_atom_beyond_those_A": 3.89, "Voronoi_volume_A3": 16.3}, "nearest_atom_to_that_site_now_A": 2.56, "Ta_to_that_A": 2.67, "over_the_lowest_form_eV": {"r²SCAN": 0.03}}, {"form": "C", "Ta": {"height_A": -1.2, "neighbours_A": {"Mo": [2.66, 2.75, 2.77, 2.82, 2.88, 3.03, 3.06, 3.22, 3.28], "Ta": [2.78, 2.91, 3.25]}, "next_atom_beyond_those_A": 3.7, "Voronoi_volume_A3": 18.7, "from_the_nearest_Mo_site_A": 0.09, "Bader_charge_e": 0.54}, "emptiest_Mo_site_before_it_was_emptied": {"height_A": -1.21, "neighbours_A": {"Mo": [2.66, 2.69, 2.71, 2.73, 2.75, 2.75, 3.12, 3.15, 3.15, 3.23], "Ta": [2.75, 2.99, 3.14]}, "next_atom_beyond_those_A": 4.01, "Voronoi_volume_A3": 16.2}, "nearest_atom_to_that_site_now_A": 2.6, "Ta_to_that_A": 2.62, "over_the_lowest_form_eV": {"r²SCAN": 0.1}}, {"form": "D", "Ta": {"height_A": -1.21, "neighbours_A": {"Mo": [2.75, 2.76, 2.77, 2.78, 2.81, 3.09, 3.18, 3.18, 3.24], "Ta": [2.82, 2.86, 3.44, 3.45]}, "next_atom_beyond_those_A": 3.95, "Voronoi_volume_A3": 18.6, "from_the_nearest_Mo_site_A": 0.09, "Bader_charge_e": 0.46}, "emptiest_Mo_site_before_it_was_emptied": {"height_A": -1.21, "neighbours_A": {"Mo": [2.66, 2.69, 2.71, 2.73, 2.75, 2.75, 3.12, 3.15, 3.15, 3.23], "Ta": [2.75, 2.99, 3.14]}, "next_atom_beyond_those_A": 4.01, "Voronoi_volume_A3": 16.2}, "nearest_atom_to_that_site_now_A": 2.64, "Ta_to_that_A": 2.67, "over_the_lowest_form_eV": {"r²SCAN": 0.1}}, {"form": "E", "Ta": {"height_A": -1.2, "neighbours_A": {"Mo": [2.7, 2.74, 2.77, 2.8, 2.88, 3.06, 3.17, 3.23, 3.24], "Ta": [2.82, 2.88, 3.22]}, "next_atom_beyond_those_A": 3.71, "Voronoi_volume_A3": 18.7, "from_the_nearest_Mo_site_A": 0.2, "Bader_charge_e": 0.49}, "emptiest_Mo_site_before_it_was_emptied": {"height_A": -1.15, "neighbours_A": {"Mo": [2.69, 2.72, 2.74, 2.75, 2.77, 2.78, 3.09, 3.14, 3.15, 3.19], "Ta": [2.72, 2.83, 3.26]}, "next_atom_beyond_those_A": 3.62, "Voronoi_volume_A3": 16.2}, "nearest_atom_to_that_site_now_A": 2.58, "Ta_to_that_A": 2.58, "over_the_lowest_form_eV": {"r²SCAN": 0.27}}, {"form": "F", "Ta": {"height_A": -1.2, "neighbours_A": {"Mo": [2.66, 2.76, 2.78, 2.82, 2.85, 3.04, 3.06, 3.12, 3.24], "Ta": [2.75, 2.93, 3.27]}, "next_atom_beyond_those_A": 3.73, "Voronoi_volume_A3": 18.3, "from_the_nearest_Mo_site_A": 0.25, "Bader_charge_e": 0.51}, "emptiest_Mo_site_before_it_was_emptied": {"height_A": -1.19, "neighbours_A": {"Mo": [2.71, 2.72, 2.73, 2.75, 2.75, 2.77, 3.15, 3.16, 3.19, 3.22], "Ta": [2.81, 2.85, 3.45, 3.45]}, "next_atom_beyond_those_A": 3.94, "Voronoi_volume_A3": 16.6}, "nearest_atom_to_that_site_now_A": 2.35, "Ta_to_that_A": 2.63, "over_the_lowest_form_eV": {"r²SCAN": 0.41}}, {"form": "G", "Ta": {"height_A": -3.39, "neighbours_A": {"Mo": [2.68, 2.74, 2.75, 2.76, 2.77, 2.78, 2.8, 3.1, 3.11, 3.12, 3.16, 3.2, 3.2]}, "next_atom_beyond_those_A": 4.3, "Voronoi_volume_A3": 17.6, "from_the_nearest_Mo_site_A": 0.08, "Bader_charge_e": 0.65}, "emptiest_Mo_site_before_it_was_emptied": {"height_A": -3.43, "neighbours_A": {"Mo": [2.68, 2.72, 2.73, 2.73, 2.73, 2.73, 2.73, 2.76, 3.13, 3.13, 3.14, 3.15, 3.15, 3.16]}, "next_atom_beyond_those_A": 4.38, "Voronoi_volume_A3": 15.6}, "nearest_atom_to_that_site_now_A": 2.65, "Ta_to_that_A": 2.65, "over_the_lowest_form_eV": {"r²SCAN": 0.51}}, {"form": "H", "Ta": {"height_A": -1.24, "neighbours_A": {"Mo": [2.71, 2.73, 2.74, 2.75, 2.76, 2.8, 3.16, 3.18, 3.22], "Ta": [2.81, 2.99, 3.21]}, "next_atom_beyond_those_A": 3.74, "Voronoi_volume_A3": 17.2, "from_the_nearest_Mo_site_A": 0.12, "Bader_charge_e": 0.43}, "emptiest_Mo_site_before_it_was_emptied": {"height_A": -3.4, "neighbours_A": {"Mo": [2.66, 2.72, 2.72, 2.73, 2.73, 2.74, 2.75, 2.78, 3.13, 3.14, 3.15, 3.15, 3.16, 3.16]}, "next_atom_beyond_those_A": 4.37, "Voronoi_volume_A3": 15.6}, "nearest_atom_to_that_site_now_A": 2.66, "Ta_to_that_A": 3.05, "over_the_lowest_form_eV": {"r²SCAN": 0.59}}, {"form": "I", "Ta": {"height_A": -3.45, "neighbours_A": {"Mo": [2.7, 2.71, 2.75, 2.75, 2.76, 2.77, 2.82, 3.08, 3.09, 3.11, 3.16, 3.16, 3.22]}, "next_atom_beyond_those_A": 4.34, "Voronoi_volume_A3": 17.5, "from_the_nearest_Mo_site_A": 0.08, "Bader_charge_e": 0.64}, "emptiest_Mo_site_before_it_was_emptied": {"height_A": -3.39, "neighbours_A": {"Mo": [2.68, 2.72, 2.73, 2.73, 2.73, 2.74, 2.74, 2.75, 3.13, 3.14, 3.16, 3.16, 3.16, 3.17]}, "next_atom_beyond_those_A": 4.39, "Voronoi_volume_A3": 15.6}, "nearest_atom_to_that_site_now_A": 2.64, "Ta_to_that_A": 2.66, "over_the_lowest_form_eV": {"r²SCAN": 0.64}}], "lowest_form_over_the_lowest_state_of_Ta_here_eV": {"r²SCAN": 2.94, "PBEsol": 2.91, "RPBE": 2.68}, "main_hops": [{"hop": 1, "between_forms": ["D", "F"], "atoms_that_move_A": [["Ta", 2.54]], "Ta_at_the_top": {"height_A": -1.17, "neighbours_A": {"Mo": [2.58, 2.6, 2.73, 2.88, 3.17, 3.21], "Ta": [2.63, 3.11]}, "next_atom_beyond_those_A": 3.3, "Voronoi_volume_A3": 20.0, "Bader_charge_e": 0.49}, "top_over_its_two_ends_eV": {"r²SCAN": [1.28, 0.97]}, "top_over_the_lowest_form_eV": {"r²SCAN": 1.39}}, {"hop": 2, "between_forms": ["F", "one that isn't listed"], "atoms_that_move_A": [["Mo", 2.82]], "Mo_at_the_top": {"height_A": -1.93, "neighbours_A": {"Mo": [2.6, 2.72, 2.74, 2.81, 2.84, 3.0, 3.15], "Ta": [2.65]}, "next_atom_beyond_those_A": 3.44, "Voronoi_volume_A3": 19.6, "Bader_charge_e": 0.01}, "top_over_the_lowest_form_eV": {"r²SCAN": 1.57}}, {"hop": 3, "between_forms": ["E", "H"], "atoms_that_move_A": [["Mo", 2.79]], "Mo_at_the_top": {"height_A": -1.92, "neighbours_A": {"Mo": [2.59, 2.65, 2.68, 2.83, 2.86, 3.05, 3.12], "Ta": [2.65, 3.2]}, "next_atom_beyond_those_A": 3.65, "Voronoi_volume_A3": 19.3, "Bader_charge_e": -0.03}, "top_over_its_two_ends_eV": {"r²SCAN": [1.4, 1.08]}, "top_over_the_lowest_form_eV": {"r²SCAN": 1.67}}, {"hop": 4, "between_forms": ["one that isn't listed", "one that isn't listed"], "atoms_that_move_A": [["Ta", 2.58]], "Ta_at_the_top": {"height_A": -2.45, "neighbours_A": {"Mo": [2.62, 2.68, 2.7, 2.7, 2.76, 2.78]}, "next_atom_beyond_those_A": 3.27, "Voronoi_volume_A3": 19.8, "Bader_charge_e": 0.63}, "top_over_the_lowest_form_eV": {"r²SCAN": 1.91}}, {"hop": 5, "between_forms": ["I", "G"], "atoms_that_move_A": [["Ta", 2.58]], "Ta_at_the_top": {"height_A": -3.43, "neighbours_A": {"Mo": [2.66, 2.67, 2.68, 2.69, 2.73, 2.73]}, "next_atom_beyond_those_A": 3.29, "Voronoi_volume_A3": 19.6, "Bader_charge_e": 0.64}, "top_over_its_two_ends_eV": {"r²SCAN": [1.27, 1.41]}, "top_over_the_lowest_form_eV": {"r²SCAN": 1.92}}, {"hop": 6, "between_forms": ["one that isn't listed", "one that isn't listed"], "atoms_that_move_A": [["Mo", 2.62]], "Mo_at_the_top": {"height_A": -2.63, "neighbours_A": {"Mo": [2.64, 2.65, 2.73, 2.77, 2.77], "Ta": [2.66]}, "next_atom_beyond_those_A": 3.16, "Voronoi_volume_A3": 19.4, "Bader_charge_e": 0.05}, "top_over_the_lowest_form_eV": {"r²SCAN": 1.93}}], "lowest_route_along_[-111]": {"hops_in_a_repeat": 30, "repeat_A": {"[-111]": 13.64, "[1-12]": 0.0}, "highest_hop": 6, "migration_barrier_eV": {"r²SCAN": 1.93, "PBEsol": 1.8, "RPBE": 1.72}}, "lowest_route_along_[1-12]": {"hops_in_a_repeat": 16, "repeat_A": {"[-111]": 0.0, "[1-12]": 7.72}, "highest_hop": 3, "migration_barrier_eV": {"r²SCAN": 1.67, "PBEsol": 1.55, "RPBE": 1.48}}}, {"defect": "Ta as an interstitial, or on a site beside an interstitial Mo atom", "not_calculated": "The learned potential put this defect's forms, and any routes that it found, over 1 eV above another's."}], "result": {"in the perfect crystal": {"carried_in_r²SCAN_by": "Ta in place of Mo, with one Mo vacancy", "activation_energy_eV": {"r²SCAN": 4.49, "PBEsol": 4.3, "RPBE": 4.02}}, "along [-111]": {"carried_in_r²SCAN_by": "Ta in place of Mo, with one Mo vacancy", "activation_energy_eV": {"r²SCAN": 4.87, "PBEsol": 4.71, "RPBE": 4.4}}, "along [1-12]": {"carried_in_r²SCAN_by": "Ta in place of Mo, with one Mo vacancy", "activation_energy_eV": {"r²SCAN": 4.61, "PBEsol": 4.46, "RPBE": 4.17}}, "segregation_energy_eV_negative_if_bound": {"r²SCAN": 0.04, "PBEsol": 0.04, "RPBE": 0.04}, "easiest_top_over_the_lowest_state_in_the_perfect_crystal_eV": {"r²SCAN": 4.65, "PBEsol": 4.5, "RPBE": 4.21}, "easiest_direction_less_the_perfect_crystal_eV": {"r²SCAN": 0.12, "PBEsol": 0.16, "RPBE": 0.14}, "agreement": "The methods agree on the sign. In r²SCAN, PBEsol and RPBE the activation energy is higher along the interface. They span 0.04 eV, or 25% of the largest.", "with_the_segregation_energy_counted": {"about": "That difference plus the segregation energy is the change in the activation energy of the flux of Ta, while it's dilute and in equilibrium with the perfect crystal. A strongly bound one soon fills its sites, and then gains less.", "easiest_direction_less_the_perfect_crystal_eV": {"r²SCAN": 0.16, "PBEsol": 0.2, "RPBE": 0.18}, "agreement": "The methods agree on the sign. In r²SCAN, PBEsol and RPBE that flux has a higher activation energy along the interface. They span 0.04 eV, or 20% of the largest."}, "log10_rates": {"about": "The common logarithm of (kT/h) exp(−E/kT), per second, with that activation energy as E. The prefactor is assumed, and entropies and correlation are left out, so it may be off by a few powers of ten.", "at_100_C": {"easiest direction": {"r²SCAN": -49.4, "PBEsol": -47.3, "RPBE": -43.4, "spread": 6.0}, "perfect crystal": {"r²SCAN": -47.8, "PBEsol": -45.2, "RPBE": -41.4, "spread": 6.4}}, "at_400_C": {"easiest direction": {"r²SCAN": -21.4, "PBEsol": -20.2, "RPBE": -18.1, "spread": 3.3}, "perfect crystal": {"r²SCAN": -20.5, "PBEsol": -19.0, "RPBE": -17.0, "spread": 3.5}}}}, "structures": {"of": "Ta in place of Mo, with one Mo vacancy, at the interface, relaxed in r²SCAN", "cell_A": [[0.0, 7.7175, 0.0], [-13.6428, 0.0, 0.0], [-0.8689, -1.413, 24.5561]], "interface_at_z_A": 12.28, "symbols": "N N N N N N N N N N N N N N Ta Ta Ta Ta Ta Ta Ta Ta Ta Ta Ta Ta Ta Ta Mo Mo Mo Mo Mo Mo Mo Mo Mo Mo Mo Mo Mo Mo Mo Ta Ta Ta Ta Ta Ta Ta Ta Ta Ta Ta Ta Ta Ta N N N N N N N N N N N N N N Ta Ta Ta Ta Ta Ta Ta Ta Ta Ta Ta Ta Ta Ta N N N N N N N N N N N N N N Ta Ta Ta Ta Ta Ta Ta Ta Ta Ta Ta Ta Ta Ta Mo Mo Mo Mo Mo Mo Mo Mo Mo Mo Mo Mo Mo Mo Mo Mo Mo Mo Mo Mo Mo Mo Mo Mo Mo Mo Mo Mo Mo Mo Mo Mo Mo Mo Mo Mo Mo Mo Mo Mo Mo Mo Mo Mo Mo Mo Mo Mo Mo Mo Mo Mo Mo Mo Mo Mo Mo Mo Mo Mo Mo Mo Mo Mo Mo Mo Mo Mo Mo Mo Mo Mo Mo Ta", "lowest_form_A": [[12.66, -4.96, 20.65], [9.75, -4.38, 20.65], [6.84, -3.89, 20.66], [3.92, -3.42, 20.68], [0.98, -2.83, 20.67], [11.69, -2.18, 20.65], [8.79, -1.64, 20.65], [5.87, -8.88, 20.66], [2.94, -8.38, 20.68], [0.0, -7.75, 20.65], [10.72, -7.13, 20.65], [7.82, -6.62, 20.65], [4.9, -6.15, 20.67], [1.96, -5.61, 20.68], [12.35, -6.58, 22.11], [9.42, -5.96, 22.14], [6.52, -5.57, 22.13], [3.61, -5.16, 22.14], [0.66, -4.51, 22.12], [11.37, -3.78, 22.12], [8.45, -3.24, 22.14], [5.56, -2.87, 22.14], [2.63, -2.4, 22.14], [-0.32, -1.69, 22.12], [10.4, -8.71, 22.13], [7.48, -8.26, 22.13], [4.59, -7.88, 22.14], [1.64, -7.33, 22.13], [1.03, -1.68, 24.53], [0.11, -6.86, 24.51], [-0.8, -4.3, 24.51], [3.75, -1.59, 24.49], [2.85, -6.74, 24.52], [1.95, -4.21, 24.54], [6.5, -1.71, 24.45], [5.58, -6.8, 24.46], [4.66, -4.19, 24.46], [9.23, -1.82, 24.5], [8.32, -6.94, 24.47], [7.41, -4.33, 24.46], [11.92, -1.76, 24.55], [11.88, -5.52, 0.0], [10.12, -4.39, 24.54], [12.35, -6.67, 13.48], [9.42, -5.96, 13.46], [6.51, -5.52, 13.46], [3.62, -5.13, 13.46], [0.67, -4.57, 13.46], [11.38, -3.83, 13.47], [8.46, -3.21, 13.45], [5.54, -2.83, 13.46], [2.63, -2.4, 13.44], [-0.27, -1.76, 13.4], [10.4, -1.03, 13.46], [7.48, -8.22, 13.45], [4.58, -7.85, 13.45], [1.66, -7.35, 13.48], [12.68, -5.0, 14.93], [9.76, -4.38, 14.94], [6.84, -3.88, 14.94], [3.92, -3.4, 14.92], [1.0, -2.87, 14.91], [11.72, -2.2, 14.92], [8.79, -1.63, 14.94], [5.88, -1.15, 14.94], [2.96, -8.38, 14.93], [0.01, -7.79, 14.92], [10.72, -7.15, 14.94], [7.82, -6.61, 14.94], [4.9, -6.14, 14.93], [1.98, -5.62, 14.92], [12.36, -6.65, 16.35], [9.43, -6.07, 16.35], [6.51, -5.55, 16.35], [3.59, -5.04, 16.35], [0.66, -4.48, 16.35], [11.38, -3.87, 16.35], [8.46, -3.32, 16.35], [5.54, -2.81, 16.35], [2.62, -2.29, 16.35], [-0.31, -1.71, 16.33], [10.41, -1.11, 16.35], [7.49, -8.29, 16.35], [4.57, -7.78, 16.35], [1.64, -7.25, 16.35], [12.68, -4.99, 17.79], [9.76, -4.42, 17.79], [6.84, -3.89, 17.8], [3.91, -3.38, 17.8], [0.99, -2.82, 17.79], [11.71, -2.22, 17.79], [8.79, -1.66, 17.79], [5.86, -1.15, 17.8], [2.94, -8.34, 17.8], [0.01, -7.77, 17.79], [10.73, -7.18, 17.79], [7.81, -6.64, 17.8], [4.89, -6.13, 17.8], [1.96, -5.58, 17.8], [12.35, -6.64, 19.23], [9.43, -6.06, 19.24], [6.51, -5.55, 19.24], [3.59, -5.04, 19.24], [0.66, -4.46, 19.24], [11.38, -3.87, 19.23], [8.46, -3.32, 19.24], [5.54, -2.81, 19.24], [2.61, -2.28, 19.24], [-0.31, -1.69, 19.23], [10.4, -8.82, 19.23], [7.48, -8.29, 19.24], [4.56, -7.79, 19.24], [1.64, -7.24, 19.24], [0.98, -1.57, 2.22], [0.08, -6.73, 2.22], [12.81, -4.17, 2.2], [3.72, -1.55, 2.17], [2.8, -6.7, 2.19], [1.89, -4.13, 2.2], [6.44, -1.56, 2.14], [5.54, -6.7, 2.15], [4.63, -4.13, 2.16], [9.16, -1.59, 2.15], [8.25, -6.73, 2.14], [7.35, -4.15, 2.13], [11.9, -1.6, 2.19], [10.98, -6.75, 2.18], [10.07, -4.17, 2.17], [0.07, -2.86, 4.42], [12.8, -0.29, 4.41], [11.88, -5.44, 4.41], [2.81, -2.85, 4.41], [1.9, -0.28, 4.42], [0.99, -5.43, 4.42], [5.53, -2.85, 4.39], [4.62, -0.27, 4.41], [3.72, -5.42, 4.41], [8.24, -2.86, 4.39], [7.34, -0.28, 4.39], [6.43, -5.42, 4.39], [10.98, -2.87, 4.4], [10.06, -0.3, 4.39], [9.15, -5.44, 4.38], [12.81, -4.14, 6.63], [11.88, -1.57, 6.63], [10.97, -6.71, 6.62], [1.89, -4.14, 6.66], [0.99, -1.57, 6.64], [0.07, -6.71, 6.62], [4.6, -4.13, 6.67], [3.71, -1.56, 6.65], [2.8, -6.71, 6.66], [7.33, -4.14, 6.64], [6.43, -1.57, 6.65], [5.52, -6.71, 6.66], [10.06, -4.14, 6.63], [9.15, -1.58, 6.63], [8.24, -6.72, 6.64], [11.9, -5.45, 8.83], [10.98, -2.89, 8.82], [10.07, -8.03, 8.84], [0.98, -5.38, 8.85], [0.06, -2.83, 8.86], [12.8, -8.02, 8.81], [3.71, -5.38, 8.9], [2.77, -2.79, 8.91], [1.88, -7.94, 8.87], [6.43, -5.43, 8.9], [5.52, -2.84, 8.91], [4.61, -7.98, 8.91], [9.15, -5.46, 8.85], [8.24, -2.88, 8.87], [7.33, -8.01, 8.88], [10.96, -6.77, 11.03], [10.06, -4.24, 11.02], [9.17, -1.68, 11.05], [12.79, -4.12, 11.08], [11.88, -1.59, 11.08], [2.82, -6.56, 11.11], [1.85, -3.93, 11.09], [5.53, -6.69, 11.14], [4.6, -4.06, 11.13], [3.65, -1.44, 11.12], [8.27, -6.82, 11.09], [7.36, -4.21, 11.12], [6.43, -1.6, 11.13], [0.13, -6.81, 11.07]], "top_of_the_easiest_route_A": [[12.66, -4.96, 20.65], [9.75, -4.38, 20.65], [6.84, -3.89, 20.66], [3.92, -3.42, 20.68], [0.98, -2.83, 20.67], [11.69, -2.18, 20.65], [8.79, -1.64, 20.65], [5.87, -8.88, 20.66], [2.94, -8.38, 20.68], [0.0, -7.75, 20.65], [10.72, -7.13, 20.65], [7.82, -6.62, 20.65], [4.9, -6.15, 20.67], [1.96, -5.61, 20.68], [12.35, -6.58, 22.11], [9.42, -5.96, 22.14], [6.52, -5.57, 22.13], [3.61, -5.16, 22.14], [0.66, -4.51, 22.12], [11.37, -3.78, 22.12], [8.45, -3.24, 22.14], [5.56, -2.87, 22.14], [2.63, -2.4, 22.14], [-0.32, -1.69, 22.12], [10.4, -8.71, 22.13], [7.48, -8.26, 22.13], [4.59, -7.88, 22.14], [1.64, -7.33, 22.13], [1.03, -1.68, 24.53], [0.11, -6.86, 24.51], [-0.8, -4.3, 24.51], [3.75, -1.59, 24.49], [2.85, -6.74, 24.52], [1.95, -4.21, 24.54], [6.5, -1.71, 24.45], [5.58, -6.8, 24.46], [4.66, -4.19, 24.46], [9.23, -1.82, 24.5], [8.32, -6.94, 24.47], [7.41, -4.33, 24.46], [11.92, -1.76, 24.55], [11.88, -5.52, 0.0], [10.12, -4.39, 24.54], [12.31, -6.53, 13.47], [9.39, -5.94, 13.46], [6.49, -5.57, 13.45], [3.56, -5.1, 13.47], [0.63, -4.4, 13.48], [11.34, -3.74, 13.47], [8.42, -3.23, 13.45], [5.52, -2.86, 13.43], [2.63, -2.31, 13.42], [-0.38, -1.62, 13.5], [10.36, -0.96, 13.46], [7.44, -8.26, 13.44], [4.53, -7.86, 13.42], [1.6, -7.23, 13.47], [12.64, -4.92, 14.94], [9.73, -4.36, 14.94], [6.81, -3.88, 14.92], [3.89, -3.39, 14.91], [0.97, -2.77, 14.93], [11.67, -2.15, 14.95], [8.76, -1.62, 14.93], [5.84, -1.15, 14.91], [2.91, -8.33, 14.91], [-0.02, -7.7, 14.94], [10.7, -7.11, 14.94], [7.79, -6.61, 14.93], [4.87, -6.14, 14.91], [1.93, -5.56, 14.92], [12.33, -6.6, 16.36], [9.41, -6.05, 16.35], [6.49, -5.54, 16.34], [3.57, -5.01, 16.35], [0.64, -4.43, 16.36], [11.36, -3.84, 16.36], [8.43, -3.3, 16.35], [5.51, -2.8, 16.34], [2.59, -2.25, 16.34], [-0.33, -1.66, 16.36], [10.38, -1.08, 16.35], [7.46, -8.28, 16.34], [4.54, -7.77, 16.34], [1.62, -7.2, 16.35], [12.67, -4.96, 17.8], [9.74, -4.4, 17.79], [6.82, -3.88, 17.79], [3.9, -3.36, 17.79], [0.98, -2.79, 17.8], [11.69, -2.2, 17.8], [8.77, -1.65, 17.79], [5.85, -1.14, 17.79], [2.92, -8.32, 17.79], [-0.0, -7.73, 17.8], [10.71, -7.15, 17.8], [7.79, -6.63, 17.79], [4.87, -6.12, 17.79], [1.95, -5.56, 17.8], [12.34, -6.62, 19.24], [9.42, -6.06, 19.24], [6.5, -5.55, 19.24], [3.58, -5.03, 19.24], [0.65, -4.45, 19.24], [11.37, -3.85, 19.24], [8.45, -3.31, 19.24], [5.53, -2.81, 19.24], [2.6, -2.27, 19.24], [-0.32, -1.68, 19.24], [10.39, -8.81, 19.24], [7.47, -8.28, 19.24], [4.55, -7.78, 19.24], [1.63, -7.22, 19.24], [1.0, -1.6, 2.22], [0.09, -6.76, 2.22], [12.83, -4.2, 2.21], [3.73, -1.58, 2.17], [2.82, -6.72, 2.19], [1.91, -4.16, 2.2], [6.45, -1.59, 2.14], [5.55, -6.73, 2.14], [4.64, -4.15, 2.16], [9.17, -1.62, 2.16], [8.27, -6.76, 2.14], [7.36, -4.17, 2.14], [11.91, -1.63, 2.19], [11.0, -6.78, 2.18], [10.08, -4.2, 2.17], [0.1, -2.91, 4.41], [12.84, -0.34, 4.42], [11.92, -5.48, 4.41], [2.84, -2.9, 4.42], [1.94, -0.33, 4.42], [1.02, -5.47, 4.42], [5.56, -2.89, 4.39], [4.65, -0.33, 4.41], [3.75, -5.47, 4.4], [8.28, -2.91, 4.38], [7.36, -0.33, 4.38], [6.46, -5.47, 4.39], [11.01, -2.92, 4.4], [10.09, -0.34, 4.39], [9.18, -5.48, 4.39], [12.85, -4.21, 6.64], [11.93, -1.65, 6.62], [11.02, -6.8, 6.63], [1.94, -4.21, 6.63], [1.04, -1.65, 6.64], [0.11, -6.79, 6.62], [4.65, -4.19, 6.66], [3.74, -1.65, 6.69], [2.84, -6.77, 6.64], [7.38, -4.22, 6.64], [6.47, -1.64, 6.63], [5.56, -6.77, 6.64], [10.11, -4.23, 6.63], [9.19, -1.66, 6.63], [8.29, -6.79, 6.63], [11.94, -5.55, 8.83], [11.04, -2.98, 8.84], [10.11, -8.12, 8.85], [1.03, -5.52, 8.82], [0.17, -2.97, 8.82], [12.86, -8.12, 8.83], [3.74, -5.43, 8.9], [3.54, -2.09, 10.36], [1.95, -8.04, 8.83], [6.5, -5.52, 8.89], [5.62, -2.93, 8.89], [4.7, -8.0, 8.8], [9.2, -5.55, 8.86], [8.29, -2.97, 8.86], [7.4, -8.1, 8.88], [11.0, -6.92, 11.03], [10.11, -4.37, 11.05], [9.2, -1.8, 11.08], [0.11, -6.82, 11.1], [12.83, -4.29, 11.06], [11.9, -1.74, 11.04], [2.88, -6.84, 11.04], [1.97, -4.37, 11.09], [5.55, -6.84, 11.1], [4.71, -4.27, 11.13], [8.31, -6.92, 11.11], [7.41, -4.32, 11.12], [6.47, -1.7, 11.1], [1.02, -1.74, 11.09]]}, "run_times": ["search for forms and paths on the learned potential PET-MAD, 23 runs (127 to 188 atoms): 2 to 3,267 s each on 8 vCPUs (AMD EPYC, Intel Xeon).", "search for forms and paths on the learned potential PET-MAD, 2 runs (187 to 189 atoms): 4,364 to 11,365 s each on 16 vCPUs (Intel Xeon).", "force constants on the learned potential PET-MAD, from which DFT's optimiser starts, 36 runs (187 to 188 atoms): 46 to 398 s each on 8 vCPUs (AMD EPYC, Intel Xeon).", "r²SCAN relaxations of forms, paths and saddles in the DFT code, 38 runs (187 to 188 atoms): 22 to 229 s each on one H100.", "r²SCAN single point, with a search for lower electronic states, in the DFT code, 25 runs (127 to 188 atoms): 36 to 72 s each on one H100.", "PBEsol stresses of the perfect crystal, for its lattice, in the DFT code (1 atoms): 5 s on 16 vCPUs (AMD EPYC).", "PBEsol single point, with a search for lower electronic states, in the DFT code, 12 runs (127 to 188 atoms): 29 to 39 s each on one H100.", "RPBE stresses of the perfect crystal, for its lattice, in the DFT code (1 atoms): 4 s on 16 vCPUs (AMD EPYC).", "RPBE single point, with a search for lower electronic states, in the DFT code, 12 runs (127 to 188 atoms): 19 to 36 s each on one H100.", "r²SCAN single point, with a search for lower electronic states, in the DFT code (188 atoms): 62 s on one H200.", "PBEsol single point, with a search for lower electronic states, in the DFT code (188 atoms): 27 s on one H200.", "RPBE single point, with a search for lower electronic states, in the DFT code (188 atoms): 40 s on one H200.", "r²SCAN relaxations of forms, paths and saddles in the DFT code, 8 runs (127 to 128 atoms): 245 to 2,173 s each on 8 vCPUs (AMD EPYC, AMD EPYC 9755, Intel Xeon 6975P-C).", "r²SCAN relaxations of forms, paths and saddles in the DFT code, in which at least one calculation stopped for want of memory: 2,122 s on 8 vCPUs (Intel Xeon Platinum 8488C).", "r²SCAN relaxations of forms, paths and saddles in the DFT code (127 atoms): 621 s on 16 vCPUs (Intel Xeon 6975P-C).", "r²SCAN single point, with a search for lower electronic states, in the DFT code (128 atoms): 387 s on 16 vCPUs (AMD EPYC).", "PBEsol single point, with a search for lower electronic states, in the DFT code (128 atoms): 217 s on 16 vCPUs (AMD EPYC).", "RPBE single point, with a search for lower electronic states, in the DFT code (128 atoms): 160 s on 16 vCPUs (AMD EPYC)."]}